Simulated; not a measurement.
{"formula": "LaNi9Si3", "space_group": "C2/m", "property": "plasma frequency and Fermi velocity", "method": {"name": "r²SCAN", "program": "The DFT code and BoltzTraP2 26.3.1", "known_error": "In our tests on 28 metals, its plasma frequencies missed the measured ones by 13% in the median and were mostly too high, most of all in the magnets Fe and FeSn, at 1.7 and 2.6 times the measured."}, "notes": ["BoltzTraP2 interpolated the bands from 2816 irreducible k-points. The sums over the Fermi surface are at 300 K, without spin–orbit coupling. The plasma frequency is Drude's, unscreened. All electrons are taken to have one mean free path λ, which isn't calculated. Correlations that make electrons heavier are left out."], "structure": {"cell": {"a": 4.787, "b": 11.734, "c": 6.023, "beta": 110.3}, "sites": [["La", "2a", 0, 0, 0], ["Ni", "2c", 0, 0, 0.5], ["Ni", "8j", 0.1037, 0.3822, 0.2322], ["Ni", "8j", 0.1503, 0.1789, 0.344], ["Si", "2d", 0, 0.5, 0.5], ["Si", "4e", 0.25, 0.25, 0]], "relaxed_in": "r²SCAN", "starting_structure": "a calculated one from the Alexandria database"}, "values": {"plasma_frequency_eV": 2.55, "rms_fermi_velocity_1e5_m_per_s": 2.25, "resistivity_times_mean_free_path_1e-16_ohm_m2": 19.1, "lowest_plasma_frequency_eV": 2.25, "highest_plasma_frequency_eV": 2.7, "resistivity_times_mean_free_path_along_best_axis_1e-16_ohm_m2": 16.5, "resistivity_times_mean_free_path_along_worst_axis_1e-16_ohm_m2": 23.9}, "ground_state": {"method": "r²SCAN", "program": "dft", "energy_above_hull_meV_per_atom": 102, "magnetic_order": "none"}, "notes_on_the_results": {"notes": ["The plasma frequency is 2.70 eV along c, 2.68 normal to the bc plane and 2.25 along b, with a root mean square of 2.55. On their own k-mesh, these sums have 0.60 states per eV and atom at the Fermi level.", "The resistivity times λ is 16.5 × 10⁻¹⁶ Ω m² at 6° from a, 18.4 at 6° from the normal to the ab plane and 23.9 along b, with a harmonic mean of 19.1."]}, "run_times": {"this_property": ["r²SCAN single point with band energies, 11 runs (13 atoms, 320 k-points): from 13 s (bands at 499 k-points) to 53 s (bands at 320 k-points) on 16 vCPUs, summing to 5.4 min.", "BoltzTraP2, band interpolation and Boltzmann transport, 4 runs (13 atoms, 8 bands): from 4 s (138 irreducible k-points) to 48 s (2,816 irreducible k-points) on 4 vCPUs, summing to 62 s.", "Together these used 91 vCPU-minutes."]}}